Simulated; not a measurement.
{"step": "Mo(NH2)I2* → Mo(HI)(NH)I*", "face": "β-Mo₂N(001)", "about": "Part of a network of reactions for the thermal atomic layer deposition of Mo2N on itself. The slab was cut from the crystal at rev-vdW-DF2's lattice (a = 4.244, c = 7.987 Å), and is 10.3 Å thick, with its lowest 67% of atoms held and Mo and N outermost. In rev-vdW-DF2 it had the lowest surface energy of 12 endings with the film's own formula, of 8 low-index faces that aren't polar, each in its smallest cell. In rev-vdW-DF2's tests of this slab with Cl, CO and an adatom, a finer k-mesh than the energies' moved an energy of adsorption by up to 0.03 eV (1.3%), a wider cell (where the site was the same) by 0.01 eV (0.4%), and more held layers by 0.01 eV (0.6%), where the percentages are of those energies' mean size. In rev-vdW-DF2 3.5% of the bulk crystal's phonon modes are imaginary, down to 125i cm⁻¹, so it may distort, though this slab didn't. By that functional's static energies this ending would take up more N wherever the film is stable, so a lone fragment here binds to a face that would probably be partly covered. Vibrations are taken on a rigid slab, so by the reduced mass the stretch of a bond to one of its N, other than H's, can be a quarter or more too low. The film is taken to be this form of the crystal, though it may grow in another, or be amorphous.", "method": "Plane-wave PAW DFT in our DFT code. rev-vdW-DF2 made the structures and vibrations, from starts that learned potentials proposed, and r²SCAN+rVV10, optB88-vdW and RPBE are single points on those structures. optB88-vdW is close kin to rev-vdW-DF2, so their agreement shows little, and RPBE has no dispersion, so it binds large fragments too weakly. A star marks what is adsorbed. Each fragment is alone in its cell on a clean face, where a film that grows is crowded and rough. Energies are electronic, with no zero-point energy unless they say so. The slab is Mo72N36, with its lowest 72 atoms held, in a cell of 1.08 nm² by 27.5 Å, with a dipole correction. Its k-mesh is 2×2 shifted for structures and 3×3 shifted for energies, which are extrapolated from a Gaussian smearing of 0.2 eV. Each energy had a search for lower electronic states. rev-vdW-DF2's also tested for a magnet, and the other methods have spin only where it found one. Wavenumbers are with the slab held still, so by the reduced mass the stretch of a bond to one of its atoms is too low, by up to about half where that atom is much the lighter. Reactants and products are each at their lowest found, and apart, from runs that aren't among those timed here. Atoms count as bonded within 1.22 times the sum of their covalent radii plus 0.1 Å, and hollows of different stacking aren't told apart.", "search": "The learned potential PET-MAD began 36 scans and 80 guesses with the bonds half made, and refined the lowest. Another learned potential climbed from 32 copies of the lowest tops. A second search began from a low pose of Mo(NH2)I2* that DFT had relaxed. DFT tried 2 of the lowest paths, and a lower one may exist. Moves between sites and conformers are taken to be faster than the step. One calculator jumped between all these structures, which is the likely cause of any warning on its trajectory's energy.", "known_errors": ["Against 15 barriers of small molecules on Ru, Rh, Ir and NiAl, derived from measurements (three are those of functionals that match molecular beams, one of them RPBE), the mean absolute error was 0.41 eV (46% of the mean size) in rev-vdW-DF2, 0.50 (55%) in r²SCAN+rVV10, 0.35 (39%) in optB88-vdW and 0.16 (18%) in RPBE. On average rev-vdW-DF2 put the 7 from the gas 0.56 eV (77%) too low, the 5 splittings on the surface 0.29 eV (31%) too low and the 3 recombinations 0.28 eV (22%) too high. In rev-vdW-DF2, 29 differences between them of over 0.2 eV (0.87 on average) were 58% off, and 86% had the right sign. So rev-vdW-DF2 missed our pass mark (0.2 eV and 25%, with differences under 50% off and 85% right in sign). RPBE met it. Trends between faces are barely tested. No measured case had a halogen, a precursor or a large ligand, or was on Mo or a silicide.", "In all 26 whole reactions that were checked against tabulated enthalpies (of metal halides, carbonyls and RuO₄), all four methods put the way from the gaseous precursor to the film too far uphill, by a mean 1.6 to 1.9 eV a molecule (47% to 57% of the mean size). Their spread doesn't show this error, and how it's shared among the steps is unknown.", "A random 162 steps were searched again on PET-MAD alone, about three times as hard and from another seed. In rev-vdW-DF2 its top was over 0.1 eV lower (about 14% of a typical barrier) in 24, and that much higher in 11. Only 10 of the lower ones were converged saddles that lead to the products, and those were at most 0.5 eV lower.", "As a test of the program alone, VASP made r²SCAN+rVV10 single points on the same structures for 1099 steps of smaller fragments without spin. Its barriers differed from our DFT code's by a mean 0.004 eV (0.6% of their mean size), and by at most 0.03."], "outcome": "The top is a saddle that was converged on DFT's forces, with a negative curvature along its mode. DFT relaxations from its two sides gave the structures before and after it. Those could stop at 0.05 eV/Å, so either may be a shelf and no true minimum.", "top_above_the_reactants_eV": {"rev-vdW-DF2": 2.73, "r²SCAN+rVV10": 2.95, "optB88-vdW": 2.74, "RPBE": 2.43, "range": "0.52 eV, 19% of their mean size (0.22 eV without RPBE)"}, "reaction_energy_eV": {"rev-vdW-DF2": 2.17, "r²SCAN+rVV10": 2.46, "optB88-vdW": 2.2, "RPBE": 1.8, "range": "0.66 eV, 31% of their mean size (0.29 eV without RPBE)", "signs": "agree"}, "rates": {"about": "By transition-state theory, at kT/h over the highest in free energy of the top and the two sides, with no tunnelling, diffusion or count of equivalent paths. Where two fragments meet, a constant is per site, and is to be multiplied by both coverages. The adsorbate's atoms vibrate harmonically on a rigid slab, with imaginary modes and those under 50 cm⁻¹ raised to that, which understates the entropy of what is loosely bound.", "°C": [200, 300, 400], "forward": {"rev-vdW-DF2_zero_point_change_to_the_top_eV": -0.21, "rev-vdW-DF2_prefactor_over_the_top_at_300_°C_per_s": "3.6e+13", "log10_rate_constant_per_s": {"rev-vdW-DF2": [-13.4, -8.6, -5.2], "r²SCAN+rVV10": [-15.7, -10.5, -6.8], "optB88-vdW": [-13.5, -8.7, -5.3], "RPBE": [-10.2, -5.9, -3.0], "range": [5.5, 4.6, 3.8], "range_without_RPBE": [2.3, 1.9, 1.6]}}, "backward": {"rev-vdW-DF2_zero_point_change_to_the_top_eV": -0.01, "rev-vdW-DF2_prefactor_over_the_top_at_300_°C_per_s": "4.2e+12", "log10_rate_constant_per_s": {"rev-vdW-DF2": [6.8, 7.8, 8.5], "r²SCAN+rVV10": [7.5, 8.4, 9.1], "optB88-vdW": [6.9, 7.9, 8.6], "RPBE": [6.0, 7.2, 8.0], "range": [1.5, 1.2, 1.1], "range_without_RPBE": [0.7, 0.6, 0.6]}}}, "in_rev-vdW-DF2": {"apart": {"Mo(NH2)I2*": "Mo to 3 Mo and 1 N; I to 2 Mo; I to 1 Mo; N to 1 Mo", "Mo(HI)(NH)I*": "Mo to 4 Mo; I to 1 Mo; N to 1 Mo"}, "along_the_path": {"before": {"eV_against_the_top_on_the_structures_mesh": -2.72, "parting_N4–H5_Å": 1.02, "forming_I3–H5_Å": 4.24, "bonded": "Mo to 3 Mo and 1 N; I to 2 Mo; I to 1 Mo; N to 1 Mo"}, "top": {"eV_against_the_top_on_the_structures_mesh": 0.0, "parting_N4–H5_Å": 2.12, "forming_I3–H5_Å": 1.67, "bonded": "Mo to 3 Mo and 1 N; I to 2 Mo; N to 1 Mo"}, "after": {"eV_against_the_top_on_the_structures_mesh": -0.23, "parting_N4–H5_Å": 3.11, "forming_I3–H5_Å": 1.65, "bonded": "Mo to 3 Mo and 1 N; I to 2 Mo; N to 1 Mo"}}, "at_the_top": {"bonds_to_the_slab_Å": {"Mo1–N(s)": [2.08], "Mo1–Mo(s)": [2.28, 2.87, 3.0], "I2–Mo(s)": [2.91, 2.94], "N4–Mo(s)": [1.98]}, "own_bonds_Å": {"Mo1–I2": 2.92, "Mo1–I3": 2.98, "Mo1–N4": 2.08, "I3–H5": 1.67, "N4–H6": 1.03}, "bader_charge_e": -0.51, "bader_charges_e": {"Mo1": 0.75, "I2": -0.42, "I3": 0.0, "N4": -1.2, "H5": 0.03, "H6": 0.33}, "work_function_eV": {"clean": 4.15, "with_it": 3.7}, "d_band_centre_of_the_bonded_atoms_when_clean_eV": -0.31, "largest_move_of_a_slab_atom_Å": 0.31, "wavenumbers_cm-1": "399i 12 42 60 65 74 105 130 153 203 246 274 430 517 604 879 1855 3313", "structure_Å": "Mo1 0.00 0.00 1.56; I2 -2.80 -0.65 2.10; I3 -0.01 0.83 4.43; N4 1.93 0.74 1.80; H5 1.50 0.41 3.85; H6 2.17 1.56 2.38; Mo(s) -0.81 1.02 -0.31; N(s) 0.94 -0.82 -0.10; Mo(s) 2.29 0.91 -0.14; Mo(s) -0.74 -2.12 -0.22; Mo(s) -3.68 -2.04 -0.30; Mo(s) -3.73 0.84 -0.25"}}, "doubts": ["Some of these results are doubtful; see the notes after them."], "notes_on_the_results": {"doubts": ["Mo(NH2)I2* had the program's warning on its electronic state: density in vacuum.", "Mo(HI)(NH)I* had the program's warning on its electronic state: density in vacuum."]}, "run_times": ["a search for a fragment's poses with the learned potential PET-MAD (114 atoms): 541 s on 16 vCPUs (Intel Xeon).", "a search for a step's saddles with the learned potential PET-MAD, 2 runs (114 atoms): 3,014 to 3,526 s each on 16 vCPUs (AMD EPYC, Intel Xeon).", "rev-vdW-DF2 search for a saddle and its ends in our DFT code, with the learned potential PET-MAD choosing the steps, 2 runs (114 atoms): 2,324 to 4,304 s each on 16 vCPUs (AMD EPYC, Intel Xeon).", "rev-vdW-DF2 relaxation of a slab in our DFT code (108 atoms): 56 s on 16 vCPUs (AMD EPYC).", "rev-vdW-DF2 single point on a slab in our DFT code, with a search for lower electronic states, 3 runs (108 to 114 atoms): 31 to 1,487 s each on 16 vCPUs (AMD EPYC, Intel Xeon).", "r²SCAN+rVV10 single point on a slab in our DFT code, with a search for lower electronic states, 2 runs (108 to 114 atoms): 227 to 292 s each on 16 vCPUs (AMD EPYC).", "optB88-vdW single point on a slab in our DFT code, with a search for lower electronic states, 2 runs (108 to 114 atoms): 95 to 166 s each on 16 vCPUs (Intel Xeon).", "RPBE single point on a slab in our DFT code, with a search for lower electronic states, 2 runs (108 to 114 atoms): 75 to 122 s each on 16 vCPUs (AMD EPYC, Intel Xeon).", "searches for saddles and their ends with a learned potential, and not DFT (114 atoms): 38 s on one shared H100.", "rev-vdW-DF2 force constants of an adsorbate by finite differences in our DFT code (114 atoms): 891 s on 16 vCPUs (Intel Xeon)."]}